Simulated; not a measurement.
{"formula": "LaAuOS", "space_group": "Cmme", "property": "relaxed structure and formation energy", "method": {"name": "r²SCAN", "program": "dft", "known_error": "On compounds other than oxides and halides in our tests, it missed measured formation enthalpies by 0.06 eV per atom and volumes by 1.6% on average. Its competing phases and elements may have used any of our builds. Put on one zero, their energies agreed within 0.13 meV per atom in nine of ten, but about one magnetic run in fifty ended in another state."}, "notes": ["A learned potential took the relaxation's first steps, and DFT finished it. No distortion of lower symmetry was looked for, except any that an order of spins or orbitals brings, so the crystal may be unstable against one.", "The values with spin–orbit coupling rest on a further run, with no atom moved. All the others leave it out.", "The hull is built from a list of measured and predicted phases of these elements, in the same method. Most of those were relaxed by a learned potential and then loosely by DFT, which in a few left the potential's cell as it was.", "In our tests the cohesive energies of 22 transition metals missed by 0.4 eV per atom on average, and a compound carries its elements' errors in proportion.", "Our list of phases has no other structure of this formula, so none was compared.", "In our tests on compounds of Rh, Ir, Pd, Pt or Au with oxygen or a halogen, the gap in r²SCAN was typically 30 to 50% narrower than HSE06's, which may itself be too wide.", "With spin–orbit coupling a gap in r²SCAN is usually too narrow, so it needn't be nearer the real one than the gap without."], "values": {"formation_energy_eV_per_atom": -2.212, "energy_above_hull_meV_per_atom": 0, "cohesive_energy_eV_per_atom": 5.5, "band_gap_eV": 1.25, "gap_is_direct": false, "least_direct_gap_eV": 1.38, "density_g_per_cm3": 8.16, "volume_Å3_per_atom": 19.54, "magnetic_order": "none", "formation_energy_with_spin_orbit_eV_per_atom": -2.207, "band_gap_with_spin_orbit_eV": 1.11, "least_direct_gap_with_spin_orbit_eV": 1.24, "dimensions_of_bonding": 3, "is_polar": false, "nearest_neighbours_Å": {"Au–S": 2.37, "La–O": 2.4}, "neighbours": {"La": "4 O at 2.40 Å and 4 S (2 at 3.28 and 2 at 3.29 Å) [1 more S at 3.89 Å]", "Au": "2 S at 2.37 Å (180° apart) and 4 Au at 2.93 Å", "O": "4 La at 2.40 Å", "S": "2 Au at 2.37 Å (76° apart) and 4 La (2 at 3.28 and 2 at 3.29 Å)"}, "shortest_distances_of_other_pairs_Å": {"La–Au": 3.65, "La–La": 3.79}, "lowest_mixture_of_other_formulas": [{"formula": "La2O2S", "space_group": "P-3m1", "share_of_atoms": 0.625, "formation_energy_eV_per_atom": -3.46, "structure_is_from": "the Materials Project"}, {"formula": "Au2S", "space_group": "Pn-3m", "share_of_atoms": 0.375, "formation_energy_eV_per_atom": -0.112, "structure_is_from": "the Materials Project"}], "energy_above_that_mixture_meV_per_atom": -7}, "structure": {"cell": {"a": 5.86, "b": 5.868, "c": 9.093}, "sites": [["La", "4g", 0, 0.25, 0.3678], ["Au", "4e", 0.25, 0.25, 0], ["O", "4b", 0.25, 0, 0.5], ["S", "4g", 0, 0.25, 0.7951]], "relaxed_in": "r²SCAN", "before_relaxation": {"source": "a calculated one from the Open Quantum Materials Database", "space_group": "Cmme", "cell": {"a": 5.861, "b": 5.868, "c": 9.093}, "sites": [["La", "4g", 0, 0.25, 0.368], ["Au", "4e", 0.25, 0.25, 0], ["O", "4b", 0.25, 0, 0.5], ["S", "4g", 0, 0.25, 0.7924]]}}, "notes_on_the_results": {"notes": ["Through its 4 O and 4 S, La shares faces with 4 La, edges with 4 La, and corners with 4 La. That count leaves out Au.", "The formation energy is relative to double hcp La, fcc Au, O₂ molecules and orthorhombic S₈.", "No moments survive from a start with parallel spins.", "The band gap is indirect, from the zone-boundary point k = (0, 0, 0.5) to Γ. The least direct gap lies at a point near k = (0, 0, 0.22). Here k is in the reciprocal axes of the conventional cell."]}, "run_times": {"relaxation_and_ground_state": ["The learned potential PET-MAD, first guess at the structure, which DFT may not use (8 atoms): 16 s on 4 vCPUs (AMD EPYC).", "r²SCAN single point, 3 runs (8 atoms): from 8 s (48 k-points) to 19 s (256 k-points) on 4 vCPUs (AMD EPYC), summing to 37 s.", "r²SCAN relaxation (8 atoms, 64 k-points, 6 steps): 12 s on 4 vCPUs (AMD EPYC).", "r²SCAN single point with band energies, 2 runs (8 atoms, 64 k-points): 9 s (bands at 16 k-points) and 18 s (bands at 78 k-points) on 4 vCPUs (AMD EPYC).", "r²SCAN+SOC single point with band energies (8 atoms, 48 k-points, bands at 11 k-points): 18 s on 4 vCPUs (AMD EPYC).", "r²SCAN+SOC single point with band energies (8 atoms, 48 k-points, with a search for the band edges over many further k-points): 13 s on 16 vCPUs (AMD EPYC).", "Together these used 11 vCPU-minutes."]}}